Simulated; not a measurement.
{"material": "amorphous SiO₂/largely crystalline HfO₂ with an oxide layer of 75% P and 25% Li", "family": "dipole layers between amorphous silica and largely crystalline hafnia", "design": {"dopant": "Li", "codopant": "P", "share": 75}, "added_cations_1e14_per_cm2": {"Li": 1.81, "P": 5.44}, "method": "Learned potentials made this structure. NEP89 quenched the two films, and PET-MAD relaxed them, and then, with every mass set to 25 u, melted the middle of the stack at 5000 K, held it at 3200 K for 4.5 ps, cooled it to 1400 K in 9 ps and then to 100 K, and relaxed it. r²SCAN at 500 eV (PAW, Γ point, dipole correction) then relaxed it for up to 12 steps, towards 0.12 eV/Å. Atoms tagged 0 stayed where the potentials put them, and those tagged 2 moved as one body. The undoped stacks' and crystalline oxides' values were calculated beforehand in the DFT code, with the same PAW files. A threshold shift is the vacuum step of a blank, which is the same stack with a layer of HfO₂, less this stack's. In trials with P alone, no chain of bonds joined the silica to the hafnia in 3 of 16 cells. The shift of such a cell is that of two separate faces with the oxide between them, and not of a bonded gate stack.", "check_against_measurements": "This method missed its check: for six elements, differences between mean shifts were 0.32 V off, where 0.25 was allowed and predicting no change gives 0.44. That supports a large change's direction, and not its size. The other quantities are unchecked. No measured shift was compared for Li. No measured shift was compared for P.", "limits": "There is no silicon channel, gate metal or fixed charge, and the layer was put at the interface by hand. The potentials have no explicit long-range electrostatics. PET-MAD's energies favour large dipoles more than r²SCAN's do, so it probably exaggerates differences between layers. The slab's free faces can set its gap. The melt's height is fixed by an assumed volume for each oxide, which the added thickness mostly repeats.", "note": "This is one small glass. Its step scatters from glass to glass by 0.6 to 1.2 V, depending on the layer, so only the mean of many is a prediction. A state's shares are as the DFT code divides it among the atoms, and another division would give other shares.", "zero_of_the_shifts": "The blank only adds HfO₂ to HfO₂, which should shift nothing, yet its vacuum step lies 0.26 ± 0.05 V from that of the stack with no layer, for an unknown cause. So the zero of these shifts is unsure by about that much, and those from the blank were mostly more negative than the measured ones.", "threshold_shift_of_all_cells_V": {"mean": -0.681, "standard_error": 0.123, "cells": 127, "mean_from_the_stack_with_no_layer": -0.417}, "r2SCAN": {"vacuum_step_hafnia_less_silica_eV": 1.326, "slab_gap_eV": 1.885, "highest_filled_state_shares": {"O": 0.93, "Si": 0.0, "Hf": 0.07, "P": 0.0, "Li": 0.0}, "lowest_empty_state_shares": {"O": 0.54, "Si": 0.46, "Hf": 0.0, "P": 0.0, "Li": 0.0}, "threshold_shift_V": -2.845, "largest_force_left_eV_per_angstrom": 0.048, "dopants": {"Li": {"effective_coordination_number": 2.81, "oxygen_bond_angstrom": 1.935, "share_of_its_oxygens_on_Si": 0.0, "share_of_its_oxygens_on_Hf": 0.6}, "P": {"effective_coordination_number": 3.91, "oxygen_bond_angstrom": 1.534, "share_of_its_oxygens_on_Si": 0.04, "share_of_its_oxygens_on_Hf": 0.78}}, "Si_O_Si_bridges": 46, "oxygens_on_one_Si": 3, "O_O_bonds": 0}, "structure_from_the_learned_potentials": {"cell_angstrom": [10.5, 10.5, 30.0], "elements": "O Si O Si O O O Si O O Si Si O O Si Si O Si O Si O O O O O O Si O O Si Si O Si O O O O O O O O O Si O Si Si Si Si O O O O O O O O Si Si O O O O Si Si O O Si O O O O Si O O Hf O Hf O O O O O O O Hf Hf O Hf O O O O O O O O O O O Hf O Hf O O O Hf Hf O Hf O Hf O O O O Hf O O O O O Hf Hf Hf O Hf O Hf O O O O O Hf Hf O Hf Hf Hf O Hf O Hf O P P O O O P O O O P Li O P O O P O O O O O O Li O", "tags": "100110101110011100010110001110011100100000011001011110001000101100111110121121111111111222122111222222212111222122212121222111112221211222211122111111111111111111111111", "positions_angstrom": [[6.37, 1.196, 12.241], [8.084, 5.656, 6.742], [2.458, 1.23, 7.938], [0.477, 1.65, 12.328], [4.021, 6.045, 10.039], [4.621, 7.228, 5.647], [2.462, 2.96, 9.991], [8.967, 0.831, 7.326], [3.987, 7.184, 12.352], [5.725, 8.025, 10.468], [2.916, 3.306, 11.523], [7.81, 8.662, 6.943], [7.625, 8.585, 8.576], [8.516, 6.829, 10.87], [3.092, 6.291, 11.359], [6.587, 9.142, 9.695], [8.011, 5.58, 8.37], [2.859, 3.557, 5.909], [8.404, 7.239, 6.415], [8.141, 6.524, 12.464], [5.014, 1.647, 7.384], [8.61, 7.6, 13.554], [9.71, 2.607, 12.0], [6.356, 9.006, 6.311], [0.539, 3.223, 8.106], [4.599, 8.04, 8.11], [5.963, 2.49, 11.381], [9.257, 4.41, 10.279], [6.514, 6.534, 12.514], [5.016, 5.669, 6.061], [3.93, 6.607, 8.536], [7.486, 9.852, 10.873], [1.247, 7.332, 9.378], [2.631, 4.852, 11.884], [9.648, 1.973, 6.377], [4.716, 5.544, 7.639], [0.625, 0.571, 10.976], [10.43, 6.488, 9.094], [6.643, 5.344, 5.977], [5.637, 10.237, 8.9], [2.336, 6.854, 8.294], [2.965, 3.714, 7.52], [6.07, 1.26, 8.531], [7.161, 3.524, 11.677], [5.487, 7.698, 12.059], [10.417, 3.417, 6.587], [4.815, 8.59, 6.581], [8.562, 8.91, 14.526], [9.85, 0.458, 8.62], [10.004, 9.139, 15.127], [8.034, 10.13, 13.553], [1.907, 2.396, 12.383], [1.788, 7.152, 10.883], [3.967, 4.629, 5.314], [7.546, 1.38, 7.884], [0.984, 8.976, 9.186], [6.924, 10.206, 12.392], [3.644, 0.997, 6.796], [3.87, 9.921, 6.366], [9.304, 4.615, 6.357], [4.491, 3.04, 11.739], [1.226, 3.705, 5.605], [9.013, 5.868, 9.634], [8.745, 3.858, 11.715], [8.76, 9.914, 6.538], [3.258, 1.998, 5.549], [0.38, 10.353, 9.624], [5.781, 9.114, 12.79], [5.963, 2.216, 9.793], [1.552, 5.779, 14.679], [0.18, 0.89, 13.653], [2.073, 2.758, 8.472], [10.166, 0.691, 19.158], [3.202, 9.082, 22.864], [9.881, 3.987, 20.277], [7.596, 2.627, 16.122], [1.45, 7.967, 23.15], [1.298, 3.742, 21.009], [1.534, 9.85, 20.858], [8.547, 2.654, 21.014], [1.619, 7.078, 20.95], [5.624, 3.028, 20.743], [5.451, 0.048, 20.491], [8.102, 10.43, 20.793], [3.481, 9.64, 20.408], [2.634, 5.308, 21.086], [8.585, 8.065, 21.026], [10.2, 0.054, 24.253], [8.449, 4.152, 24.679], [4.948, 4.151, 24.686], [9.902, 3.049, 18.432], [8.452, 1.346, 24.628], [1.452, 9.406, 24.677], [4.505, 5.323, 20.855], [7.028, 1.508, 18.377], [10.154, 8.417, 19.111], [10.199, 9.082, 22.863], [8.448, 9.404, 24.679], [4.949, 6.594, 24.629], [3.201, 5.302, 24.255], [10.197, 1.304, 22.668], [3.202, 0.051, 24.255], [1.447, 6.596, 24.622], [8.183, 5.125, 20.281], [1.446, 1.347, 24.625], [10.025, 9.78, 20.614], [6.661, 8.878, 20.491], [1.629, 1.952, 18.265], [6.7, 0.052, 24.255], [3.202, 3.832, 22.864], [8.448, 2.716, 23.153], [6.617, 6.959, 19.72], [6.696, 3.833, 22.865], [3.202, 1.305, 22.673], [4.95, 9.403, 24.682], [8.626, 6.884, 19.296], [6.694, 6.556, 22.673], [1.842, 9.685, 16.835], [6.697, 9.083, 22.863], [4.861, 5.617, 18.181], [10.199, 6.554, 22.669], [8.448, 7.967, 23.153], [6.698, 5.301, 24.257], [1.261, 7.255, 18.971], [3.776, 0.072, 18.6], [3.608, 8.83, 17.082], [10.333, 5.748, 19.222], [0.837, 0.041, 15.385], [1.452, 4.154, 24.679], [3.201, 6.555, 22.671], [4.953, 1.346, 24.631], [6.83, 3.936, 18.156], [8.451, 6.593, 24.623], [3.49, 1.639, 17.5], [6.107, 4.944, 19.839], [10.201, 3.83, 22.864], [4.95, 7.965, 23.154], [1.451, 2.716, 23.151], [10.201, 5.302, 24.252], [4.801, 8.246, 21.099], [6.867, 1.548, 20.416], [4.321, 10.493, 16.027], [4.949, 2.715, 23.156], [6.698, 1.307, 22.671], [7.094, 8.257, 17.185], [3.569, 4.883, 18.044], [8.809, 5.078, 12.793], [1.373, 6.882, 16.982], [3.089, 8.22, 18.948], [6.716, 2.635, 17.364], [7.92, 6.963, 17.321], [2.581, 1.634, 15.619], [5.587, 8.176, 17.124], [0.142, 1.708, 18.151], [9.327, 3.081, 16.352], [10.299, 1.357, 16.679], [2.234, 6.28, 15.832], [4.564, 1.402, 14.001], [2.593, 10.178, 14.176], [3.58, 0.671, 14.797], [3.694, 3.432, 18.459], [7.513, 8.894, 15.801], [3.387, 7.321, 15.696], [7.464, 9.077, 18.453], [2.974, 4.978, 16.594], [5.299, 2.379, 16.778], [6.073, 2.01, 14.975], [2.483, 5.467, 18.996]]}, "structure_after_r2SCAN": {"cell_angstrom": [10.5, 10.5, 30.0], "elements": "O Si O Si O O O Si O O Si Si O O Si Si O Si O Si O O O O O O Si O O Si Si O Si O O O O O O O O O Si O Si Si Si Si O O O O O O O O Si Si O O O O Si Si O O Si O O O O Si O O Hf O Hf O O O O O O O Hf Hf O Hf O O O O O O O O O O O Hf O Hf O O O Hf Hf O Hf O Hf O O O O Hf O O O O O Hf Hf Hf O Hf O Hf O O O O O Hf Hf O Hf Hf Hf O Hf O Hf O P P O O O P O O O P Li O P O O P O O O O O O Li O", "tags": "100110101110011100010110001110011100100000011001011110001000101100111110121121111111111222122111222222212111222122212121222111112221211222211122111111111111111111111111", "positions_angstrom": [[6.43, 1.15, 12.177], [8.084, 5.656, 6.742], [2.458, 1.23, 7.938], [0.474, 1.615, 12.384], [4.022, 6.048, 10.033], [4.621, 7.228, 5.647], [2.473, 2.936, 9.983], [8.967, 0.831, 7.326], [3.976, 7.18, 12.343], [5.701, 8.029, 10.451], [2.919, 3.27, 11.53], [7.81, 8.662, 6.943], [7.625, 8.585, 8.576], [8.493, 6.788, 10.837], [3.088, 6.275, 11.362], [6.591, 9.138, 9.705], [8.011, 5.58, 8.37], [2.859, 3.557, 5.909], [8.404, 7.239, 6.415], [8.1, 6.462, 12.421], [5.014, 1.647, 7.384], [8.556, 7.563, 13.461], [9.708, 2.563, 12.011], [6.356, 9.006, 6.311], [0.539, 3.223, 8.106], [4.599, 8.04, 8.11], [5.973, 2.459, 11.377], [9.278, 4.37, 10.26], [6.475, 6.462, 12.439], [5.016, 5.669, 6.061], [3.93, 6.607, 8.536], [7.524, 9.793, 10.881], [1.246, 7.333, 9.381], [2.642, 4.822, 11.834], [9.648, 1.973, 6.377], [4.716, 5.544, 7.639], [0.567, 0.528, 11.018], [10.43, 6.488, 9.094], [6.643, 5.344, 5.977], [5.637, 10.237, 8.9], [2.336, 6.854, 8.294], [2.965, 3.714, 7.52], [6.07, 1.26, 8.531], [7.172, 3.499, 11.629], [5.48, 7.671, 12.043], [10.417, 3.417, 6.587], [4.815, 8.59, 6.581], [8.64, 8.82, 14.49], [9.85, 0.458, 8.62], [10.153, 8.947, 14.895], [8.05, 10.081, 13.585], [1.904, 2.361, 12.366], [1.785, 7.135, 10.878], [3.967, 4.629, 5.314], [7.546, 1.38, 7.884], [0.984, 8.976, 9.186], [6.963, 10.161, 12.408], [3.644, 0.997, 6.796], [3.87, 9.921, 6.366], [9.304, 4.615, 6.357], [4.491, 2.981, 11.732], [1.226, 3.705, 5.605], [9.025, 5.835, 9.632], [8.758, 3.812, 11.701], [8.76, 9.914, 6.538], [3.258, 1.998, 5.549], [0.329, 10.323, 9.663], [5.806, 9.075, 12.778], [5.947, 2.224, 9.776], [1.806, 5.28, 14.518], [0.225, 0.862, 13.711], [2.073, 2.758, 8.472], [10.185, 0.173, 19.098], [3.313, 8.575, 22.795], [10.016, 3.528, 20.311], [7.802, 2.181, 16.105], [1.561, 7.461, 23.08], [1.445, 3.272, 20.969], [1.667, 9.386, 20.718], [8.677, 2.159, 20.947], [1.771, 6.621, 20.838], [5.774, 2.515, 20.627], [5.562, -0.461, 20.428], [8.228, 9.906, 20.796], [3.606, 9.101, 20.288], [2.773, 4.832, 21.011], [8.708, 7.539, 20.948], [10.312, -0.452, 24.183], [8.56, 3.645, 24.609], [5.059, 3.645, 24.617], [10.229, 2.574, 18.472], [8.563, 0.84, 24.558], [1.564, 8.899, 24.607], [4.643, 4.817, 20.793], [7.26, 1.031, 18.34], [10.271, 7.918, 19.029], [10.311, 8.575, 22.794], [8.56, 8.897, 24.609], [5.061, 6.088, 24.56], [3.313, 4.795, 24.185], [10.308, 0.798, 22.598], [3.313, -0.456, 24.186], [1.558, 6.089, 24.552], [8.314, 4.668, 20.294], [1.557, 0.841, 24.556], [10.147, 9.262, 20.56], [6.773, 8.363, 20.454], [1.844, 1.184, 18.372], [6.812, -0.454, 24.185], [3.314, 3.325, 22.794], [8.56, 2.21, 23.083], [6.747, 6.476, 19.591], [6.807, 3.326, 22.796], [3.313, 0.798, 22.603], [5.062, 8.896, 24.612], [8.76, 6.388, 19.235], [6.806, 6.049, 22.603], [2.044, 9.227, 16.581], [6.809, 8.577, 22.793], [5.031, 5.031, 18.093], [10.311, 6.048, 22.599], [8.56, 7.461, 23.083], [6.81, 4.794, 24.187], [1.37, 6.758, 18.856], [4.051, -0.476, 18.446], [3.825, 8.422, 16.956], [10.464, 5.249, 19.188], [1.029, -0.234, 15.29], [1.564, 3.647, 24.609], [3.313, 6.048, 22.602], [5.065, 0.839, 24.562], [7.101, 3.476, 18.148], [8.563, 6.086, 24.553], [3.683, 1.159, 17.472], [6.263, 4.449, 19.817], [10.312, 3.323, 22.794], [5.061, 7.458, 23.084], [1.563, 2.21, 23.082], [10.312, 4.795, 24.182], [4.898, 7.718, 21.011], [7.012, 1.016, 20.376], [4.474, 10.122, 15.822], [5.06, 2.208, 23.086], [6.81, 0.8, 22.602], [7.276, 7.916, 17.129], [3.695, 4.382, 17.978], [8.799, 5.041, 12.76], [1.346, 6.244, 16.857], [3.184, 7.747, 18.755], [6.946, 2.176, 17.366], [8.134, 6.65, 17.208], [2.745, 1.321, 15.625], [5.788, 7.747, 16.922], [0.345, 1.176, 18.193], [9.543, 2.633, 16.466], [10.531, 0.941, 16.686], [2.344, 5.765, 15.79], [4.7, 1.274, 13.974], [2.723, 10.071, 13.943], [3.722, 0.436, 14.703], [3.722, 2.93, 18.418], [7.73, 8.723, 15.835], [3.464, 6.827, 15.733], [7.53, 8.689, 18.436], [3.101, 4.472, 16.528], [5.503, 1.944, 16.82], [6.217, 1.741, 15.01], [2.639, 5.02, 18.916]]}, "run_times": ["melt and quench of 2 cells with the learned potential PET-MAD, 64 runs (168 atoms): 2,181 to 4,657 s each on 4 vCPUs (AMD EPYC, Intel Xeon).", "r²SCAN relaxation, 128 runs (168 atoms): 106 to 568 s each on 16 vCPUs (AMD EPYC, Intel Xeon).", "HSE06 single point, 4 runs (168 atoms): 390 to 736 s each on 16 vCPUs (AMD EPYC, Intel Xeon)."]}